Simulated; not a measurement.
{"formula": "Tl2Cu3RhF12", "space_group": "C2/m", "property": "relaxed structure and formation energy", "method": {"name": "r²SCAN", "program": "our DFT code", "known_error": "On oxides and halides in our tests, it missed measured formation enthalpies by 0.07 eV per atom and volumes by 1% on average. Its competing phases and elements may have used any of our builds. Put on one zero, their energies agreed within 0.13 meV per atom in nine of ten, but about one magnetic run in fifty ended in another state."}, "notes": ["The hull is built from a list of measured and predicted phases of these elements, in the same method. Most of those were relaxed by a learned potential and then loosely by DFT, which in a few left the potential's cell as it was.", "In our tests the cohesive energies of 22 transition metals missed by 0.4 eV per atom on average, and a compound carries its elements' errors in proportion.", "Without spin–orbit coupling, which lowers free atoms of Tl, Pb, Bi and Po, the cohesive energy is too high.", "A label such as Cu1 counts that element's sites, in the structure's order.", "The formation energy is relative to hcp Tl, fcc Cu, fcc Rh and F₂ molecules.", "Our list of phases has no other structure of this formula, so none was compared.", "Without a U, r²SCAN can turn an insulating oxide or halide with moments into a metal.", "The magnetic orders were compared without spin–orbit coupling, which is strong on Rh, and can change which is lowest.", "r²SCAN can give a metal moments that are too large, or that the real one lacks, and can choose the wrong order."], "caution": "Some of these results are doubtful; see the notes after them.", "values": {"formation_energy_eV_per_atom": -1.868, "energy_above_hull_meV_per_atom": 20, "cohesive_energy_eV_per_atom": 3.64, "band_gap_eV": 0.0, "states_at_fermi_level_per_eV_per_atom": 0.19, "unenhanced_sommerfeld_coefficient_mJ_per_K2_per_mol_of_atoms": 0.44, "density_g_per_cm3": 5.63, "volume_Å3_per_atom": 15.24, "magnetic_order": "ferrimagnetic", "kind_of_order_is_decided_in_this_method": false, "net_moment_μB_per_formula_unit": 1.95, "formation_energy_with_spin_orbit_eV_per_atom": -1.847, "band_gap_with_spin_orbit_eV": 0.0, "states_at_fermi_level_with_spin_orbit_per_eV_per_atom": null, "dimensions_of_bonding": 3, "is_polar": false, "nearest_neighbours_Å": {"Cu–F": 1.89, "Rh–F": 1.93, "Tl–F": 2.87}, "neighbours": {"Tl": "7 F at 2.87 to 3.25 Å [2 more F at 3.47 Å]", "Cu1": "6 F (4 at 1.89 and 2 at 2.27 Å) [CuF₆ octahedron, uneven bonds, angles 84 to 96°]", "Cu2": "6 F (2 at 1.89, 2 at 1.90 and 2 at 2.16 Å) [CuF₆ octahedron, uneven bonds, angles 84 to 96°]", "Rh": "6 F (4 at 1.93 and 2 at 1.96 Å) [RhF₆ octahedron, angles 87 to 93°]", "F1 and F3": "1 Rh at 1.93 to 1.96 Å, 1 Cu at 2.16 to 2.27 Å (Rh–F–Cu 130 to 136°) and 1 Tl at 2.91 to 3.25 Å", "F2": "2 Cu at 1.90 Å (135° apart) and 2 Tl at 3.20 and 3.24 Å", "F4": "2 Cu at 1.89 Å (136° apart) and 1 Tl at 2.87 Å"}, "shortest_distances_of_other_pairs_Å": {"Cu–Cu": 3.51, "Cu–Rh": 3.79, "Tl–Cu": 3.87, "Tl–Rh": 3.88}, "lowest_mixture_of_other_formulas": [{"formula": "CuF2", "space_group": "P2_1/c", "share_of_atoms": 0.417, "formation_energy_eV_per_atom": -1.833, "structure_is_from": "the Materials Project"}, {"formula": "Tl2RhF7", "space_group": "P2_1/c", "share_of_atoms": 0.278, "formation_energy_eV_per_atom": -1.955, "structure_is_by_analogy": true}, {"formula": "TlRhF4", "space_group": "C2/c", "share_of_atoms": 0.167, "formation_energy_eV_per_atom": -1.897, "structure_is_from": "OQMD"}, {"formula": "TlCuF3", "space_group": "I4/mcm", "share_of_atoms": 0.139, "formation_energy_eV_per_atom": -1.91, "structure_is_from": "our own calculations"}], "energy_above_that_mixture_meV_per_atom": 20}, "structure": {"cell": {"a": 12.137, "b": 7.036, "c": 7.65, "beta": 122.85}, "sites": [["Tl", "4i", 0.3657, 0, 0.6757], ["Cu", "2a", 0, 0, 0], ["Cu", "4e", 0.25, 0.25, 0], ["Rh", "2c", 0, 0, 0.5], ["F", "4i", 0.0877, 0, 0.3476], ["F", "4i", 0.3209, 0, 0.0564], ["F", "8j", 0.1217, 0.1965, 0.6711], ["F", "8j", 0.1236, 0.1957, 0.0654]], "relaxed_in": "r²SCAN", "before_relaxation": {"source": "a calculated one from the Alexandria database", "space_group": "R-3m", "cell": {"a": 7.157, "c": 19.221}, "sites": [["Tl", "6c", 0, 0, 0.3911], ["Cu", "9d", 0.5, 0, 0.5], ["Rh", "3a", 0, 0, 0], ["F", "18h", 0.1338, 0.8662, 0.1883], ["F", "18h", 0.1338, 0.8662, 0.9446]]}}, "notes_on_the_results": {"notes": ["DFT reaches this structure both by itself and after a learned potential has taken the relaxation's first steps. No distortion of lower symmetry was looked for, except any that an order of spins or orbitals brings, so the crystal may be unstable against one.", "The values with spin–orbit coupling rest on a further run, with no atom moved and the spins started along c. All the others leave it out. In our tests on six compounds, our DFT code and VASP differed by 0.01 eV per atom on average in the coupling's effect on the formation energy. The states vary steeply with energy near the Fermi level, so their average can be far from the density at that level itself.", "The states at the Fermi level are averaged over about 0.1 eV. Its bands overlap so little that this average may be what gives it most of them, so they and the Sommerfeld coefficient are only rough.", "The crystal's relaxation began in space group R-3m with 18 atoms in the primitive cell, and didn't keep that symmetry.", "Through its 7 F, Tl shares faces with 2 Cu and 1 Rh, an edge with 1 Tl, and corners with 5 Cu. Through its 6 F, Cu1 shares corners with 6 Tl, 4 Cu (Cu–F–Cu 136°) and 2 Rh. Through its 6 F, Cu2 shares faces with 2 Tl, and corners with 2 Tl, 4 Cu (Cu–F–Cu 135 to 136°) and 2 Rh. Through its 6 F, Rh shares faces with 2 Tl, and corners with 6 Cu.", "The magnetic order is undecided, since the lowest states are too close to rank with confidence.", "Any gap is under 0.05 eV, as the valence and conduction bands touch or nearly do.", "With spin–orbit coupling it has no gap, as the valence and conduction bands, of both spins together, overlap by at least 0.03 eV. Without it there is none, as they overlap by at least 0.02 eV. The two overlaps come from different k-points, so a change in them needn't all be the coupling's."]}, "run_times": {"relaxation_and_ground_state": ["The learned potential PET-MAD, first guess at the structure, which DFT may not use (18 atoms): 16 s on 4 vCPUs (AMD EPYC).", "Our DFT code, r²SCAN single point, 6 runs (18 atoms): from 14 s (108 k-points, light settings) to 40 s (50 k-points, spin-polarised) on 4 vCPUs (Intel Xeon), summing to 2.5 min.", "Our DFT code, r²SCAN single point, 8 runs (spin-polarised, light settings): from 8 s (18 atoms, 128 k-points) to 77 s (36 atoms, 54 k-points) on 16 vCPUs (Intel Xeon), summing to 4.6 min.", "Our DFT code, r²SCAN relaxation, 8 runs (spin-polarised): from 20 s (18 atoms, 4×4×4 k-mesh, 5 steps) to 3.5 min (36 atoms, 216 k-points, 2 steps) on 16 vCPUs (Intel Xeon), summing to 11 min.", "Our DFT code, r²SCAN single point (36 atoms, 54 k-points, spin-polarised, light settings): 1.9 min on 16 vCPUs (Intel Xeon).", "Our DFT code, r²SCAN single point with band energies, 2 runs (18 atoms, 432 k-points, spin-polarised): 72 s (bands at 242 k-points) and 77 s (bands at 66 k-points) on 16 vCPUs (Intel Xeon).", "Our DFT code, r²SCAN single point with density of states (18 atoms, 4×4×4 k-mesh, 8×8×8 k-mesh for the density of states, spin-polarised): 30 s on 16 vCPUs (Intel Xeon).", "Our DFT code, r²SCAN+SOC single point with density of states (18 atoms, 4×4×4 k-mesh, 8×8×8 k-mesh for the density of states): 2.3 min on 16 vCPUs (Intel Xeon).", "Our DFT code, r²SCAN+SOC single point with band energies (18 atoms, 4×4×4 k-mesh, bands at 18 k-points): 11 min on 4 vCPUs (Intel Xeon).", "Together these used 6.9 vCPU-hours."]}}